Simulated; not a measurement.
{"formula": "La6MgAg", "space_group": "I4/mmm", "property": "orbital make-up of the electronic states", "method": {"name": "r²SCAN, with Löwdin's projections of the states", "program": "our DFT code", "known_error": "In our tests on 61 crystals, our DFT code and VASP agreed within 0.05 eV on a centre and 1 point on a share nine times in ten, but another choice of orbitals often changes a share by 10 to 60% of itself, and typically moves a centre by 0.1 eV, or by 0.3 for an early metal's d and 0.7 for a metal's p."}, "notes": ["Our DFT code projects the states on free atoms' orbitals, made orthogonal by Löwdin's method, and our own script averages over energy, so counts and shares are approximate.", "A shell's centre is the mean energy of the middle 80% of its filled states, over all its element's atoms, and its marks are the means around their 10% and 90% points. Its count includes its share of the bonds, so a formally empty shell has one too.", "Energies are from the Fermi level, and states are counted down to −12 eV, or −17 for La 5d. A shell may have gaps between its marks, so its centre is a mean and needn't be a level. Weight in a distant band can pull a mark far out, and the centre too.", "Densities of states are of both spins, and are converged to about 5%, except beside narrow peaks and in dips. Those at the Fermi level are averaged over about 0.1 eV, so beside a steep edge they take in its tail.", "The rest of the states lies in shells that aren't named, such as most elements' outer s, or in no orbital, as between the atoms. Most metals' empty p shells aren't projected on, so their neighbours' counts and shares take in part of that weight.", "The d shell of La is wide enough to take in part of the neighbours' states, so its weight in the filled states and at the Fermi level can be too high.", "The f shell of La is empty in the free atom, so its count is mixed in from other states, and its weight in the filled states and at the Fermi level depends much on the projection.", "The remaining notes are on the crystal's structure and ground state.", "r²SCAN can give a metal moments that are too large, or that the real one lacks, and can choose the wrong order."], "structure": {"cell": {"a": 5.465, "c": 18.31}, "sites": [["La", "4e", 0, 0, 0.2483], ["La", "8g", 0, 0.5, 0.1086], ["Mg", "2a", 0, 0, 0], ["Ag", "2b", 0, 0, 0.5]], "relaxed_in": "r²SCAN", "starting_structure": "a calculated one from the Alexandria database"}, "values": {"filled_shells": {"La 5d": {"electrons_per_atom": 2.3, "centre_eV": -1.02, "lower_mark_eV": -2.4, "upper_mark_eV": -0.2}, "La 4f": {"electrons_per_atom": 0.1, "centre_eV": -0.69, "lower_mark_eV": -2.1, "upper_mark_eV": -0.1}, "Ag 4d": {"electrons_per_atom": 9.7, "centre_eV": -4.76, "lower_mark_eV": -4.8, "upper_mark_eV": -4.7}}, "states_at_the_fermi_level_per_eV_per_atom": 0.93, "mean_states_per_eV_per_atom_in_ranges_from_the_fermi_level": {"−1.5 to 0 eV": 1.2, "−0.3 to 0 eV": 0.93, "0 to 0.3 eV": 0.91, "0 to 1.5 eV": 1.5}, "shares_at_the_fermi_level_percent": {"La 5d": 75, "La 4f": 8, "Ag 4d": 1, "the rest": 16}, "states_at_the_fermi_level_per_eV_per_atom_of_its_element": {"La 5d": 0.93, "La 4f": 0.095, "Ag 4d": 0.08}}, "ground_state": {"method": "r²SCAN", "program": "our DFT code", "energy_above_hull_meV_per_atom": 18, "magnetic_order": "antiferromagnetic"}, "notes_on_the_results": {"notes": ["Within 1.5 eV of the Fermi level the density of states, per eV and atom and averaged over about 0.1 eV, is highest (3.14) at the upper end of that range. Within 1.5 eV of the Fermi level it is lowest (0.91) at +0.20 eV."]}, "run_times": {"this_property": ["Our DFT code, r²SCAN single point with density of states, 2 runs (16 atoms, 147 k-points, 576-point k-mesh for the density of states, spin-polarised): 2.1 to 2.6 min each on 16 vCPUs (AMD EPYC)."]}}